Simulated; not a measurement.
{"formula": "Na7O2I2Cl", "space_group": "I4/mmm", "property": "refractive index and optical absorption", "method": {"name": "r²SCAN by independent particles, moved to HSE06's gap, without excitons, local fields, phonons or spin–orbit coupling", "program": "dft", "known_error": "In our tests on 54 crystals with direct gaps over 1.2 eV, it missed the refractive index measured below the gap by 3% on average, while Abbe numbers were about a quarter too high, and absorption near the edge was often only half the measured."}, "notes": ["The onsets share the error of HSE06's gap. In our tests on 150 semiconductors to which it gave 1 to 4 eV, HSE06 missed the measured gap by 0.3 eV on average, and was up to about 1 eV too narrow in ionic ones.", "The remaining notes are on the crystal's structure and ground state.", "The gap in r²SCAN is typically 20 to 30% too narrow, by our tests."], "caution": "Some of these results are doubtful; see the notes after them.", "structure": {"cell": {"a": 4.567, "c": 24.92}, "sites": [["Na", "2a", 0, 0, 0], ["Na", "4e", 0, 0, 0.1804], ["Na", "8g", 0, 0.5, 0.0879], ["O", "4e", 0, 0, 0.0894], ["I", "4e", 0, 0, 0.3132], ["Cl", "2b", 0, 0, 0.5]], "relaxed_in": "r²SCAN", "starting_structure": "a calculated one from the Alexandria database"}, "values": {"refractive_index_at_long_wavelengths": 1.73, "electronic_permittivity": 3.0, "refractive_index_at_589_nm": 1.78, "refractive_index_at_589_nm_by_polarisation": {"across c": 1.77, "along c": 1.78}, "birefringence_at_long_wavelengths": 0.001, "birefringence_at_589_nm": 0.001, "abbe_number": 23, "onset_of_direct_absorption_at_1_per_μm_eV": 3.68, "onset_above_band_gap_eV": 0.04, "onset_of_direct_absorption_at_10_per_μm_eV": 5.37, "direct_absorption_at_589_nm_per_μm": 0, "efficiency_of_an_ideal_solar_cell_0.5_μm_thick_by_direct_absorption_percent": 0.6}, "ground_state": {"method": "r²SCAN", "program": "dft", "energy_above_hull_meV_per_atom": 6, "magnetic_order": "none"}, "notes_on_the_results": {"notes": ["Every transition is moved up by 0.74 eV, which makes the least direct gap 3.64 eV, as in HSE06. That is also its band gap.", "The transition across r²SCAN's least direct gap, at Γ, is allowed: its Kane energy 2|p|²/m is 2.00 eV, as a mean over polarisations (3.0 across c and 0.00 along c). That is summed over the 2 transitions within about 0.03 eV of the lowest. Another strong transition lies only 0.07 eV higher, and isn't counted.", "The polarisations' onsets lie close together: their spread, from where one reaches 1 per μm to where all do, is 0.07 eV.", "Up to 11 eV, the mean ε₂, smoothed by 0.1 eV, has peaks of 2.3 at 6.7 eV, 5.4 at 8.5 eV and 4.2 at 10.0 eV.", "Spin–orbit coupling, which is left out, narrows the least direct gap by 0.05 eV, and may move the onsets by as much."]}, "run_times": {"this_property": ["HSE06 single point with band energies (12 atoms, 49 k-points, bands at 4 k-points): 11 s on 16 vCPUs (AMD EPYC).", "r²SCAN single point with independent-particle optics (12 atoms, 72 k-points, 108 bands, k·p interpolation between the k-points): 22 s on 4 vCPUs (AMD EPYC).", "r²SCAN single point with independent-particle optics (12 atoms, 72 k-points, 1 k-point for the optics, 23 empty bands): 7 s on 4 vCPUs (AMD EPYC).", "Together these used 4.9 vCPU-minutes."]}}